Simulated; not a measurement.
{"material": "amorphous SiO₂/largely crystalline HfO₂ with an oxide layer of 75% Ac and 25% Pm", "family": "dipole layers between amorphous silica and largely crystalline hafnia", "design": {"dopant": "Ac", "codopant": "Pm", "share": 25}, "added_cations_1e14_per_cm2": {"Ac": 5.44, "Pm": 1.81}, "method": "Learned potentials made this structure. NEP89 quenched the two films, and PET-MAD relaxed them, and then, with every mass set to 25 u, melted the middle of the stack at 5000 K, held it at 3200 K for 4.5 ps, cooled it to 1400 K in 9 ps and then to 100 K, and relaxed it. r²SCAN in our DFT code at 500 eV (PAW, Γ point, dipole correction) then relaxed it for up to 12 steps, towards 0.12 eV/Å. Atoms tagged 0 stayed where the potentials put them, and those tagged 2 moved as one body. The undoped stacks' and crystalline oxides' values were calculated beforehand in our DFT code, with the same PAW files. A threshold shift is the vacuum step of a blank, which is the same stack with a layer of HfO₂, less this stack's. The learned potential is poor for open 4f shells, so it melted La in place of Pm, and only the DFT relaxation tells the two apart. There Pm is trivalent, with its 4f electrons held in the core, so their levels are left out of the gap.", "check_against_measurements": "This method missed its check: for six elements, differences between mean shifts were 0.32 V off, where 0.25 was allowed and predicting no change gives 0.44. That supports a large change's direction, and not its size. The other quantities are unchecked. No measured shift was compared for Ac. No measured shift was compared for Pm.", "limits": "There is no silicon channel, gate metal or fixed charge, and the layer was put at the interface by hand. The potentials have no explicit long-range electrostatics. PET-MAD's energies favour large dipoles more than r²SCAN's do, so it probably exaggerates differences between layers. The slab's free faces can set its gap. The melt's height is fixed by an assumed volume for each oxide, which the added thickness mostly repeats.", "note": "This is one small glass. Its step scatters from glass to glass by 0.6 to 1.2 V, depending on the layer, so only the mean of many is a prediction. A state's shares are as our DFT code divides it among the atoms, and another division would give other shares.", "caution": "Some of these results are doubtful; see the notes after them.", "zero_of_the_shifts": "The blank only adds HfO₂ to HfO₂, which should shift nothing, yet its vacuum step lies 0.26 ± 0.05 V from that of the stack with no layer, for an unknown cause. So the zero of these shifts is unsure by about that much, and those from the blank were mostly more negative than the measured ones.", "threshold_shift_of_all_cells_V": {"mean": -0.536, "standard_error": 0.059, "cells": 127, "mean_from_the_stack_with_no_layer": -0.267}, "r2SCAN": {"vacuum_step_hafnia_less_silica_eV": -1.618, "slab_gap_eV": 3.713, "highest_filled_state_shares": {"Si": 0.04, "O": 0.94, "Hf": 0.0, "Ac": 0.0, "Pm": 0.02}, "lowest_empty_state_shares": {"Si": 0.0, "O": 0.39, "Hf": 0.61, "Ac": 0.0, "Pm": 0.0}, "threshold_shift_V": 0.091, "largest_force_left_eV_per_angstrom": 0.088, "dopants": {"Ac": {"effective_coordination_number": 5.9, "oxygen_bond_angstrom": 2.559, "share_of_its_oxygens_on_Si": 0.77, "share_of_its_oxygens_on_Hf": 0.37}, "Pm": {"effective_coordination_number": 3.55, "oxygen_bond_angstrom": 2.259, "share_of_its_oxygens_on_Si": 1.0, "share_of_its_oxygens_on_Hf": 0.0}}, "Si_O_Si_bridges": 36, "oxygens_on_one_Si": 24, "O_O_bonds": 0}, "structure_from_the_learned_potentials": {"cell_angstrom": [10.5, 10.5, 30.0], "elements": "Si Si O O Si O Si O Si Si O O O O O O Si O O Si O O Si O O O O O Si O O O O Si O O Si Si O O Si O Si Si O O Si Si O O O O O O Si O O O O O O O Si O O Si O Si Si O O Si O O O Hf Hf O Hf Hf O Hf Hf O O O O O O Hf O O O O O O O O O Hf Hf O O O Hf Hf O O O Hf O O O O Hf O Hf O O Hf Hf O Hf Hf Hf Hf O O O O O Hf O Hf O O O O O Hf O O O Hf Ac Ac O Pm O Ac O O O O O Pm Ac Ac O O O O Ac O", "tags": "10101111000111100010000110110000000110011110001110101001110001100001000111221222111212212211122122212112111212222121112212112121112222112121112211111111111111111111", "positions_angstrom": [[0.022, 0.986, 17.286], [3.743, 7.962, 6.256], [9.481, 6.541, 15.568], [6.683, 7.696, 8.151], [0.188, 6.672, 14.519], [1.255, 7.702, 9.691], [8.275, 0.013, 12.397], [2.638, 5.562, 9.228], [7.82, 4.75, 7.309], [2.595, 2.684, 7.585], [5.491, 1.182, 6.422], [6.335, 9.255, 14.812], [6.406, 2.676, 17.232], [7.755, 0.988, 13.53], [7.821, 0.456, 10.905], [7.615, 5.301, 8.827], [2.109, 6.927, 8.565], [10.08, 1.79, 8.421], [5.955, 6.698, 10.569], [6.416, 6.373, 9.035], [4.412, 10.348, 8.384], [3.906, 3.559, 7.904], [4.159, 0.345, 6.848], [9.956, 0.003, 12.548], [8.019, 8.879, 12.55], [9.396, 4.462, 7.145], [6.901, 2.912, 11.213], [5.249, 0.756, 11.166], [6.806, 7.455, 6.539], [1.114, 6.364, 7.433], [6.284, 1.548, 8.918], [2.072, 2.208, 9.021], [2.573, 7.153, 5.403], [4.028, 4.717, 9.025], [5.128, 5.672, 8.372], [0.374, 4.072, 9.987], [10.21, 8.356, 9.618], [6.64, 1.864, 7.353], [7.368, 5.939, 6.283], [8.023, 3.509, 15.379], [0.503, 0.197, 11.303], [2.993, 3.815, 19.375], [8.889, 7.539, 12.322], [9.496, 8.738, 6.611], [3.752, 9.564, 5.956], [1.523, 3.654, 6.912], [4.789, 9.509, 15.233], [0.535, 2.544, 9.536], [4.391, 4.491, 10.586], [0.493, 5.216, 5.216], [7.833, 5.018, 17.565], [6.892, 3.44, 7.076], [10.329, 7.668, 13.202], [9.544, 8.254, 8.172], [1.056, 6.641, 5.841], [9.47, 7.478, 10.762], [10.443, 9.875, 10.02], [0.424, 1.75, 10.947], [3.296, 7.754, 7.82], [2.926, 1.389, 6.694], [8.011, 1.134, 6.956], [1.921, 10.176, 11.815], [6.965, 4.074, 16.501], [10.473, 7.84, 5.658], [5.292, 7.533, 5.923], [9.605, 1.288, 6.927], [10.063, 10.273, 6.546], [6.557, 1.499, 10.538], [0.107, 3.94, 6.208], [7.954, 8.522, 6.069], [10.096, 2.412, 5.819], [4.776, 5.888, 11.482], [3.329, 9.126, 20.768], [8.676, 9.179, 20.802], [1.955, 4.036, 22.967], [8.675, 0.535, 24.349], [6.781, 2.299, 19.267], [4.674, 7.541, 22.774], [3.428, 0.537, 24.359], [6.089, 2.287, 23.249], [5.968, 7.42, 19.094], [1.895, 9.276, 19.27], [1.914, 5.68, 19.295], [9.926, 4.039, 22.763], [0.216, 2.247, 21.057], [9.925, 0.538, 22.767], [4.724, 2.291, 24.725], [5.857, 9.283, 21.015], [4.674, 0.541, 22.771], [0.842, 5.787, 23.249], [0.66, 5.238, 13.943], [8.414, 7.4, 19.035], [8.124, 3.592, 19.959], [9.923, 7.538, 22.764], [1.954, 7.539, 22.969], [5.936, 5.055, 15.794], [9.972, 2.29, 24.723], [7.532, 9.288, 24.773], [7.532, 5.783, 24.778], [7.249, 9.159, 19.334], [6.089, 9.287, 23.251], [5.735, 4.2, 19.156], [9.335, 2.076, 17.452], [2.282, 2.288, 24.784], [9.809, 7.483, 20.595], [9.824, 0.436, 20.622], [2.019, 5.654, 17.224], [2.283, 9.288, 24.784], [0.669, 9.386, 21.032], [3.427, 7.538, 24.361], [7.204, 0.537, 22.957], [4.674, 4.045, 22.773], [1.954, 0.538, 22.971], [3.219, 7.491, 18.804], [0.842, 2.287, 23.252], [5.487, 2.28, 20.982], [7.258, 5.697, 19.521], [2.91, 0.696, 19.422], [9.974, 9.284, 24.723], [8.678, 7.534, 24.35], [9.904, 4.097, 20.682], [7.531, 2.285, 24.772], [4.475, 0.335, 20.649], [4.547, 7.508, 20.562], [0.841, 9.287, 23.252], [2.773, 7.494, 16.778], [7.204, 4.037, 22.959], [3.335, 5.908, 20.821], [5.566, 0.594, 18.979], [3.614, 9.556, 14.138], [7.201, 7.535, 22.965], [3.427, 4.037, 24.36], [9.973, 5.785, 24.72], [8.677, 4.035, 24.348], [0.69, 5.748, 21.118], [2.1, 9.306, 17.188], [4.724, 5.788, 24.735], [8.062, 0.782, 19.674], [2.281, 5.788, 24.78], [4.458, 4.213, 20.668], [0.746, 7.518, 19.178], [8.662, 5.808, 20.944], [4.726, 9.29, 24.73], [6.087, 5.785, 23.256], [7.545, 0.746, 15.885], [1.286, 5.544, 11.552], [5.356, 5.377, 12.858], [3.974, 9.719, 10.454], [5.87, 5.809, 21.132], [3.614, 1.97, 17.555], [3.427, 6.772, 11.555], [4.743, 0.396, 16.102], [1.458, 7.527, 15.122], [8.282, 6.138, 12.72], [0.229, 4.529, 18.914], [7.17, 4.096, 13.066], [10.281, 4.232, 16.63], [1.357, 9.894, 14.43], [7.459, 9.354, 17.394], [10.082, 0.033, 16.034], [1.341, 1.856, 16.796], [4.548, 8.068, 16.11], [7.097, 7.318, 16.106], [0.252, 0.172, 18.735]]}, "structure_after_r2SCAN": {"cell_angstrom": [10.5, 10.5, 30.0], "elements": "Si Si O O Si O Si O Si Si O O O O O O Si O O Si O O Si O O O O O Si O O O O Si O O Si Si O O Si O Si Si O O Si Si O O O O O O Si O O O O O O O Si O O Si O Si Si O O Si O O O Hf Hf O Hf Hf O Hf Hf O O O O O O Hf O O O O O O O O O Hf Hf O O O Hf Hf O O O Hf O O O O Hf O Hf O O Hf Hf O Hf Hf Hf Hf O O O O O Hf O Hf O O O O O Hf O O O Hf Ac Ac O Pm O Ac O O O O O Pm Ac Ac O O O O Ac O", "tags": "10101111000111100010000110110000000110011110001110101001110001100001000111221222111212212211122122212112111212222121112212112121112222112121112211111111111111111111", "positions_angstrom": [[0.097, 0.514, 17.034], [3.743, 7.962, 6.256], [9.58, 6.202, 15.502], [6.683, 7.696, 8.151], [0.235, 6.433, 14.426], [1.264, 7.698, 9.684], [8.328, -0.116, 12.245], [2.623, 5.54, 9.182], [7.82, 4.75, 7.309], [2.595, 2.684, 7.585], [5.491, 1.182, 6.422], [6.464, 8.791, 14.57], [6.533, 2.238, 16.98], [7.699, 0.765, 13.385], [7.905, 0.424, 10.776], [7.615, 5.301, 8.827], [2.109, 6.927, 8.565], [10.08, 1.79, 8.421], [6.03, 6.705, 10.568], [6.416, 6.373, 9.035], [4.412, 10.348, 8.384], [3.906, 3.559, 7.904], [4.159, 0.345, 6.848], [10.012, -0.083, 12.508], [8.097, 8.75, 12.323], [9.396, 4.462, 7.145], [6.818, 2.816, 11.267], [5.32, 0.562, 11.152], [6.806, 7.455, 6.539], [1.114, 6.364, 7.433], [6.284, 1.548, 8.918], [2.072, 2.208, 9.021], [2.573, 7.153, 5.403], [4.028, 4.717, 9.025], [5.128, 5.672, 8.372], [0.352, 4.048, 9.964], [10.202, 8.284, 9.618], [6.64, 1.864, 7.353], [7.368, 5.939, 6.283], [8.201, 3.146, 15.121], [0.527, 0.148, 11.246], [3.09, 3.35, 19.136], [8.886, 7.356, 12.238], [9.496, 8.738, 6.611], [3.752, 9.564, 5.956], [1.523, 3.654, 6.912], [4.903, 9.055, 14.912], [0.535, 2.527, 9.535], [4.363, 4.543, 10.598], [0.493, 5.216, 5.216], [7.877, 4.589, 17.322], [6.892, 3.44, 7.076], [10.327, 7.442, 13.129], [9.544, 8.254, 8.172], [1.056, 6.641, 5.841], [9.508, 7.281, 10.69], [10.387, 9.807, 10.017], [0.433, 1.708, 10.932], [3.296, 7.754, 7.82], [2.926, 1.389, 6.694], [8.011, 1.134, 6.956], [1.98, 10.126, 11.654], [7.096, 3.616, 16.233], [10.473, 7.84, 5.658], [5.292, 7.533, 5.923], [9.605, 1.288, 6.927], [10.063, 10.273, 6.546], [6.564, 1.409, 10.535], [0.107, 3.94, 6.208], [7.954, 8.522, 6.069], [10.096, 2.412, 5.819], [4.801, 5.969, 11.453], [3.464, 8.652, 20.542], [8.822, 8.708, 20.574], [2.049, 3.562, 22.723], [8.769, 0.061, 24.104], [6.904, 1.839, 19.015], [4.767, 7.066, 22.529], [3.522, 0.063, 24.114], [6.183, 1.812, 23.004], [6.085, 6.938, 18.843], [2.028, 8.835, 19.059], [2.038, 5.213, 19.02], [10.02, 3.565, 22.518], [0.332, 1.782, 20.837], [10.018, 0.064, 22.522], [4.818, 1.816, 24.48], [5.975, 8.811, 20.783], [4.768, 0.066, 22.526], [0.936, 5.313, 23.004], [0.729, 5.015, 13.818], [8.533, 6.923, 18.82], [8.239, 3.14, 19.703], [10.017, 7.064, 22.519], [2.048, 7.065, 22.724], [6.057, 4.515, 15.416], [10.066, 1.815, 24.478], [7.626, 8.814, 24.528], [7.626, 5.309, 24.533], [7.375, 8.675, 19.131], [6.183, 8.813, 23.006], [5.832, 3.725, 18.92], [9.454, 1.638, 17.246], [2.375, 1.813, 24.54], [9.933, 7.007, 20.34], [9.944, -0.025, 20.368], [2.145, 5.245, 16.969], [2.376, 8.814, 24.539], [0.79, 8.929, 20.811], [3.52, 7.063, 24.116], [7.298, 0.063, 22.713], [4.768, 3.57, 22.529], [2.048, 0.063, 22.726], [3.352, 7.041, 18.572], [0.935, 1.812, 23.008], [5.626, 1.813, 20.766], [7.373, 5.216, 19.293], [3.007, 0.251, 19.276], [10.067, 8.809, 24.479], [8.772, 7.059, 24.105], [10.03, 3.628, 20.411], [7.625, 1.81, 24.527], [4.596, -0.123, 20.411], [4.652, 7.031, 20.296], [0.934, 8.812, 23.007], [2.876, 7.104, 16.547], [7.298, 3.563, 22.714], [3.454, 5.438, 20.562], [5.645, 0.171, 18.731], [3.751, 9.142, 13.804], [7.295, 7.061, 22.72], [3.52, 3.563, 24.115], [10.067, 5.31, 24.476], [8.771, 3.56, 24.103], [0.813, 5.272, 20.877], [2.308, 8.951, 17.024], [4.818, 5.314, 24.49], [8.158, 0.322, 19.501], [2.375, 5.314, 24.535], [4.557, 3.732, 20.414], [0.875, 7.075, 18.94], [8.792, 5.328, 20.711], [4.82, 8.815, 24.485], [6.181, 5.31, 23.012], [7.611, 0.296, 15.667], [1.345, 5.509, 11.494], [5.312, 5.437, 12.845], [3.98, 9.596, 10.456], [5.982, 5.334, 20.895], [3.719, 1.422, 17.305], [3.512, 6.944, 11.366], [4.845, -0.064, 15.8], [1.525, 7.276, 14.982], [8.217, 6.004, 12.706], [0.338, 4.089, 18.652], [7.046, 4.044, 13.07], [10.393, 3.812, 16.301], [1.5, 9.668, 14.284], [7.533, 8.914, 17.223], [10.105, -0.487, 15.852], [1.434, 1.291, 16.42], [4.621, 7.634, 15.818], [7.149, 6.886, 15.936], [0.37, -0.265, 18.505]]}, "notes_on_the_results": {"known_limit": "Where our DFT code holds a lanthanide's 4f shell in the core, it uses pslibrary's PAW files with an added f projector. That projector was set by agreement with VASP, so a repeat in VASP isn't wholly independent. "}, "run_times": ["melt and quench of 2 cells with the learned potential PET-MAD, 64 runs (164 atoms): 2,032 to 6,404 s each on 4 vCPUs (AMD EPYC, Intel Xeon).", "r²SCAN relaxation in our DFT code, 127 runs (164 atoms): 385 to 2,608 s each on 16 vCPUs (AMD EPYC, Intel Xeon).", "HSE06 single point in our DFT code, 4 runs (164 atoms): 927 to 1,540 s each on 16 vCPUs (AMD EPYC)."]}